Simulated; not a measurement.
{"formula": "Na2ZrTeSe2", "space_group": "C2/m", "property": "refractive index and optical absorption", "method": {"name": "r²SCAN+rVV10 by independent particles, moved to HSE06's gap, without excitons, local fields, phonons or spin–orbit coupling", "program": "dft", "known_error": "In our tests on 54 crystals with direct gaps over 1.2 eV, it missed the refractive index measured below the gap by 3% on average, while Abbe numbers were about a quarter too high, and absorption near the edge was often only half the measured."}, "notes": ["If p, d or f levels of Te form a band edge, spin–orbit coupling mixes them, which can brighten a weak or forbidden transition, though not one that parity forbids, and can shrink the spread between polarisations.", "The onsets share the error of HSE06's gap. In our tests on 150 semiconductors to which it gave 1 to 4 eV, HSE06 missed the measured gap by 0.3 eV on average, and was up to about 1 eV too narrow in ionic ones.", "The remaining notes are on the crystal's structure and ground state.", "The gap in r²SCAN+rVV10 is typically 20 to 30% too narrow, by our tests.", "With spin–orbit coupling a gap in r²SCAN+rVV10 is usually too narrow, so it needn't be nearer the real one than the gap without."], "caution": "Some of these results are doubtful; see the notes after them.", "values": {"refractive_index_at_long_wavelengths": 2.71, "electronic_permittivity": 7.34, "refractive_index_at_589_nm": 3.5, "refractive_index_at_589_nm_by_polarisation": {"nearly perpendicular to the ab plane": 3.16, "at 8° from a": 3.63, "along b": 3.68}, "birefringence_at_long_wavelengths": 0.228, "birefringence_at_589_nm": 0.521, "abbe_number": null, "onset_of_direct_absorption_at_1_per_μm_eV": 2.08, "onset_above_band_gap_eV": 0.43, "onset_of_direct_absorption_at_10_per_μm_eV": 2.26, "direct_absorption_at_589_nm_per_μm": 1.8, "efficiency_of_an_ideal_solar_cell_0.5_μm_thick_by_direct_absorption_percent": 16.1}, "structure": {"cell": {"a": 7.047, "b": 12.486, "c": 7.459, "beta": 109.27}, "sites": [["Na", "2a", 0, 0, 0], ["Na", "2d", 0, 0.5, 0.5], ["Na", "4g", 0, 0.331, 0], ["Zr", "4h", 0, 0.1801, 0.5], ["Te", "4i", 0.2259, 0, 0.7325], ["Se", "8j", 0.2421, 0.1799, 0.2801]], "relaxed_in": "r²SCAN+rVV10", "starting_structure": "a calculated one, made by putting other elements into a structure from the Materials Project or the Crystallography Open Database and relaxing it with the learned potential PET-OMat"}, "ground_state": {"method": "r²SCAN+rVV10", "program": "dft", "energy_above_hull_meV_per_atom": 16, "magnetic_order": "none"}, "notes_on_the_results": {"notes": ["Every transition is moved up by 0.45 eV, which makes the least direct gap 2.03 eV, as in HSE06. The band gap in HSE06 is 1.65 eV, and without phonons nothing is absorbed between the two.", "The transition across r²SCAN+rVV10's least direct gap, at Γ, is weak: its Kane energy 2|p|²/m is 0.54 eV, as a mean over polarisations. The first transition at that point whose mean Kane energy is 1 eV or more lies 0.43 eV higher.", "Some polarisation reaches 1 per μm at 2.05 eV, and at 2.14 eV all of them do, a spread of 0.09 eV. The first polarisation lies at 23° from a and the last at 54° from a, 77° apart.", "Up to 9 eV, the mean ε₂, smoothed by 0.1 eV, has peaks of 8.4 at 2.8 eV, 8.9 at 4.8 eV and 6.1 at 7.0 eV.", "Light of 589 nm lies above the direct gap, so the index there is the real part of a complex one, which we haven't tested and which can change fast with the wavelength. The mean index rises by 0.2614 from 656 to 486 nm, for an Abbe number of 9.6, which doesn't count, since the crystal absorbs at or near those wavelengths.", "Sunlight (AM1.5G) offers 24.1 mA/cm² above the band gap of 1.65 eV, of which a film 500 nm thick on a mirror, with no reflection at its front, absorbs 13.1 by direct transitions. With only the radiative loss of a perfect absorber with that gap, a film's efficiency would be 16.1%. With so indirect a gap a real film also absorbs with a phonon's help, as silicon does, and could be far more efficient.", "Spin–orbit coupling, which is left out, narrows the least direct gap by 0.12 eV, and may move the onsets by as much."]}, "run_times": {"this_property": ["HSE06 single point with band energies (12 atoms, 4×4×4 k-mesh, bands at 1 k-point): 61 s on 16 vCPUs (Intel Xeon).", "r²SCAN+rVV10 single point with independent-particle optics (12 atoms, 4×4×4 k-mesh, 145 bands, k·p interpolation between the k-points): 1.8 min on 4 vCPUs (Intel Xeon).", "r²SCAN+rVV10 single point with independent-particle optics (12 atoms, 4×4×4 k-mesh, 1 k-point for the optics, 32 empty bands): 47 s on 4 vCPUs (Intel Xeon).", "Together these used 26 vCPU-minutes."]}}